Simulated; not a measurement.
{"formula": "AcCuCl4", "space_group": "I4_1/a", "property": "Bader charges", "method": {"name": "r²SCAN+rVV10, with Bader's analysis of the density", "program": "our DFT code", "known_error": "In our tests on over 100 crystals, our DFT code's and VASP's mean charges of an element differed by 0.01 e in the median, and by about 0.3 e at most, in perchlorates, where our DFT code's match a calculation with all the electrons."}, "notes": ["A Bader charge is not an oxidation state: in a salt it's usually smaller, and in an alloy it also counts how the atoms share the space.", "Our own script averages the atoms' charges, and gives any maximum of the density on a bond between two like atoms of a non-metal or metalloid to those atoms.", "The values leave out spin–orbit coupling.", "The remaining notes are on the crystal's structure and ground state.", "r²SCAN binds monovalent Cu in halides too weakly against divalent Cu and the metal, by 0.3 to 0.5 eV for each Cu atom in our tests against measurement. So it makes the real CuCl, CuBr and CuI unstable, and halides with less Cu too stable.", "r²SCAN+rVV10 puts Cu's and Ag's filled d levels too high, so such a compound's gap is typically 1 to 2 eV too narrow, and can close."], "values": {"mean_charges_e": {"Cu": 0.69, "Ac": 2.26, "Cl": -0.74}, "mean_basin_volumes_Å3": {"Cu": 13.8, "Ac": 23.3, "Cl": 28.5}}, "structure": {"origin_choice": 2, "cell": {"a": 6.553, "c": 14.098}, "sites": [["Cu", "4a", 0, 0.25, 0.125], ["Ac", "4b", 0, 0.25, 0.625], ["Cl", "16f", 0.1561, 0.0145, 0.7939]], "relaxed_in": "r²SCAN+rVV10", "starting_structure": "a calculated one from the Alexandria database"}, "ground_state": {"method": "r²SCAN+rVV10", "program": "our DFT code", "energy_above_hull_meV_per_atom": 52, "magnetic_order": "none"}, "notes_on_the_results": {"notes": ["The remaining notes are on the crystal's structure and ground state.", "The crystal's relaxation began in space group C2/c with 12 atoms in the primitive cell, and ended within 0.03 Å of the higher symmetry of space group I4_1/a."]}, "run_times": {"this_property": ["Our DFT code, r²SCAN+rVV10 single point with Bader charges (12 atoms, 128 k-points): 23 s on 16 vCPUs (Intel Xeon)."]}}